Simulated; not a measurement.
{"formula": "ZnV2Cl6", "space_group": "C2/m", "property": "effective masses", "method": {"name": "r²SCAN+U+rVV10 without spin–orbit coupling or phonons, as the bare bands' conductivity masses, averaged over each edge's carriers at 300 K", "program": "The DFT code and BoltzTraP2 26.3.1"}, "notes": ["A carrier's mass is the harmonic mean over directions.", "The distance to the next band is the least at one k-point, among the states within 0.1 eV of the edge.", "The masses are averaged over magnetic domains.", "The moments are held in their order, which a real crystal may have lost at 300 K. Another order, even of nearly the same energy, can halve or double a heavy mass.", "These masses can depend strongly on the U, and with the same U two codes differed by a quarter in one of our tests. Real carriers in such a crystal may hop as small polarons, which are left out.", "The remaining notes are on the crystal's structure and ground state.", "In our tests on five chlorides and bromides, the gap in r²SCAN with a U was up to 1.5 eV too narrow.", "r²SCAN+U+rVV10 can choose the wrong magnetic order, or give one to a crystal that really has none."], "caution": "Some of these results are doubtful; see the notes after them.", "values": {"electron_mass_mₑ": 0.66, "electron_masses_by_direction_mₑ": {"along b": 0.52, "at 5° from a": 0.75, "at 5° from the normal to the ab plane": 0.78}, "electron_mass_within_layers_mₑ": 0.62, "electron_density_of_states_mass_mₑ": 0.63, "effective_density_of_conduction_states_at_300_K_per_cm3": 1.3e+19, "distance_to_the_next_conduction_band_of_its_spin_eV": 0.16, "hole_mass_mₑ": 13, "hole_masses_by_direction_mₑ": {"along b": 7.5, "at 5° from the normal to the bc plane": 13, "at 5° from c": 36}, "hole_mass_within_layers_mₑ": 11, "hole_density_of_states_mass_mₑ": 9.1, "effective_density_of_valence_states_at_300_K_per_cm3": 6.9e+20, "distance_to_the_next_valence_band_of_its_spin_eV": 0.0}, "structure": {"cell": {"a": 13.19, "b": 3.553, "c": 8.471, "beta": 104.47}, "sites": [["Zn", "2a", 0, 0, 0], ["V", "4i", 0.3335, 0, 0.6672], ["Cl", "4i", 0.0307, 0, 0.2986], ["Cl", "4i", 0.3025, 0, 0.3646], ["Cl", "4i", 0.3672, 0, 0.9693]], "relaxed_in": "r²SCAN+U+rVV10 (U = 1 eV on V)", "starting_structure": "a calculated one from the Alexandria database"}, "ground_state": {"method": "r²SCAN+U+rVV10", "program": "dft", "energy_above_hull_meV_per_atom": 4, "magnetic_order": "antiferromagnetic"}, "notes_on_the_results": {"notes": ["The magnetic cell is twice as large as the crystal's primitive cell. That folds the bands, so the next band can be the same one, brought from another wavevector.", "The remaining notes are on the crystal's structure and ground state.", "In its magnetic order, a distortion strains the crystal by up to 0.4% and shifts atoms by up to 0.02 Å, which is averaged out in the structure that is given."], "on_the_method": {"known_error": "We have no test on magnets or on bands as narrow as its holes', whose masses depend strongly on the functional and the U, and whose real carriers often hop as small polarons."}}, "run_times": {"this_property": ["r²SCAN+U+rVV10 single point with band energies, 5 runs (18 atoms, 120 k-points, spin-polarised): from 24 s (bands at 74 k-points) to 2.3 min (bands at 289 k-points) on 16 vCPUs, summing to 6.3 min.", "BoltzTraP2, band interpolation and Boltzmann transport (18 atoms, 24 bands, 527 irreducible k-points): 12 s on 4 vCPUs (AMD EPYC).", "Together these used 1.7 vCPU-hours."]}}